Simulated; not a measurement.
{"material": "amorphous SiO₂/largely crystalline HfO₂ with an oxide layer of 50% Gd and 50% Ge", "family": "dipole layers between amorphous silica and largely crystalline hafnia", "design": {"dopant": "Ge", "codopant": "Gd", "share": 50}, "added_cations_1e14_per_cm2": {"Gd": 3.63, "Ge": 3.63}, "method": "Learned potentials made this structure. NEP89 quenched the two films, and PET-MAD relaxed them, and then, with every mass set to 25 u, melted the middle of the stack at 5000 K, held it at 3200 K for 4.5 ps, cooled it to 1400 K in 9 ps and then to 100 K, and relaxed it. r²SCAN in VASP at 420 eV (PAW, Γ point, dipole correction) then relaxed it for up to 12 steps, towards 0.12 eV/Å. Atoms tagged 0 stayed where the potentials put them, and those tagged 2 moved as one body. A threshold shift is the vacuum step of a blank, which is the same stack with a layer of HfO₂, less this stack's. The learned potential is poor for open 4f shells, so it melted Y in place of Gd, and only the DFT relaxation tells the two apart. There Gd is trivalent, with its 4f electrons held in the core, so their levels are left out of the gap. Our DFT code has no PAW file of Eu, Gd or Yb with 4f in the core, so VASP calculated these cells. The undoped ones are our DFT code's.", "check_against_measurements": "This method missed its check: for six elements, differences between mean shifts were 0.32 V off, where 0.25 was allowed and predicting no change gives 0.44. That supports a large change's direction, and not its size. The other quantities are unchecked. Measured with Gd alone, in other stacks: about −0.35 V from a cap of unknown dose, though +0.11 V without the gate's silicon overlayer (Caraveo-Frescas et al., Applied Physics Letters, 2012). No measured shift was compared for Ge.", "limits": "There is no silicon channel, gate metal or fixed charge, and the layer was put at the interface by hand. The potentials have no explicit long-range electrostatics. PET-MAD's energies favour large dipoles more than r²SCAN's do, so it probably exaggerates differences between layers. The slab's free faces can set its gap. The melt's height is fixed by an assumed volume for each oxide, which the added thickness mostly repeats.", "note": "This is one small glass. Its step scatters from glass to glass by 0.6 to 1.2 V, depending on the layer, so only the mean of many is a prediction. A state's shares are of its weight inside VASP's PAW spheres, and another division would give other shares.", "zero_of_the_shifts": "The blank only adds HfO₂ to HfO₂, which should shift nothing, yet its vacuum step lies 0.26 ± 0.05 V from that of the stack with no layer, for an unknown cause. So the zero of these shifts is unsure by about that much, and those from the blank were mostly more negative than the measured ones.", "threshold_shift_of_all_cells_V": {"mean": -0.28, "standard_error": 0.069, "cells": 125, "mean_from_the_stack_with_no_layer": -0.024}, "r2SCAN": {"vacuum_step_hafnia_less_silica_eV": -0.45, "slab_gap_eV": 3.87, "highest_filled_state_shares": {"O": 0.94, "Si": 0.0, "Hf": 0.06, "Ge": 0.0, "Gd": 0.0}, "lowest_empty_state_shares": {"O": 0.47, "Si": 0.06, "Hf": 0.09, "Ge": 0.3, "Gd": 0.09}, "threshold_shift_V": -0.518, "largest_force_left_eV_per_angstrom": 0.203, "dopants": {"Gd": {"effective_coordination_number": 5.43, "oxygen_bond_angstrom": 2.275, "share_of_its_oxygens_on_Si": 0.44, "share_of_its_oxygens_on_Hf": 0.56}, "Ge": {"effective_coordination_number": 4.18, "oxygen_bond_angstrom": 1.783, "share_of_its_oxygens_on_Si": 0.6, "share_of_its_oxygens_on_Hf": 0.27}}, "Si_O_Si_bridges": 40, "oxygens_on_one_Si": 16, "O_O_bonds": 0}, "structure_from_the_learned_potentials": {"cell_angstrom": [10.5, 10.5, 29.0], "elements": "O O O Si O O Si O O Si Si Si O O Si Si O Si O Si O Si Si Si O O Si O Si O O O Si Si O O Si O O Si O O Si O O O O O O O O O O Si O Si Si O O Si O O O O O O O O Si O O O O Hf Hf O O O O O O O O Hf Hf O O Hf O O O Hf O O O O Hf Hf O O O O Hf O Hf O O O Hf O Hf Hf O O O O O Hf Hf Hf O O O Hf Hf O O Hf O Hf O O O Hf O Hf O O O O Hf O Hf O Ge O O Gd O O O Ge O O Ge O Gd Gd O O Ge O O Gd O O", "tags": "0110111100111100010000100000110111010111101111010000110011100111100010102121122122212112121111111122221112222122121112211221221112222211211222111111111111111111111111", "positions_angstrom": [[9.99, 1.163, 5.214], [6.22, 0.98, 10.719], [2.34, 7.335, 11.953], [6.334, 0.602, 7.004], [10.294, 8.501, 9.184], [7.249, 6.742, 13.855], [9.855, 4.431, 10.419], [0.294, 9.598, 11.615], [8.33, 4.993, 7.706], [7.31, 4.896, 8.971], [10.153, 1.838, 9.106], [5.681, 7.641, 9.646], [8.499, 10.246, 10.726], [0.044, 2.979, 10.206], [10.016, 8.405, 7.595], [2.273, 7.023, 6.824], [2.165, 5.665, 5.926], [8.536, 7.694, 13.976], [5.89, 4.426, 8.29], [10.462, 2.546, 6.003], [2.137, 4.033, 7.995], [7.879, 7.685, 5.781], [3.823, 5.528, 14.587], [8.198, 4.75, 6.09], [9.816, 9.944, 7.094], [5.176, 10.099, 6.452], [4.969, 8.501, 6.674], [7.59, 0.715, 5.985], [6.818, 5.542, 14.89], [9.866, 6.655, 14.206], [8.616, 7.689, 7.218], [5.268, 5.736, 15.286], [2.721, 5.743, 12.03], [9.287, 9.974, 12.119], [2.608, 6.528, 8.349], [8.249, 4.299, 10.1], [9.007, 10.452, 5.769], [4.039, 5.48, 12.943], [2.693, 5.032, 10.555], [7.524, 0.609, 9.78], [2.238, 9.052, 9.94], [3.49, 7.952, 6.229], [5.515, 0.334, 14.902], [8.661, 8.575, 12.668], [8.529, 1.765, 9.244], [3.937, 9.583, 11.808], [8.546, 9.016, 5.017], [8.642, 8.543, 15.348], [6.987, 0.029, 8.369], [0.841, 7.789, 6.873], [8.214, 6.169, 5.247], [1.482, 3.083, 5.642], [6.317, 8.813, 10.623], [3.21, 8.343, 11.022], [6.249, 7.796, 5.936], [5.566, 3.624, 6.891], [1.944, 5.229, 9.117], [4.895, 9.487, 15.506], [0.532, 0.54, 9.452], [2.477, 4.132, 6.41], [10.492, 2.224, 7.586], [7.14, 4.106, 14.288], [4.317, 7.29, 10.465], [6.742, 6.412, 9.485], [2.902, 6.764, 15.018], [5.664, 2.043, 7.204], [4.088, 3.887, 6.263], [4.992, 8.235, 8.263], [0.699, 9.55, 10.045], [6.736, 4.058, 5.843], [0.337, 5.402, 9.522], [9.41, 3.754, 5.66], [3.584, 0.354, 21.969], [9.092, 0.361, 19.911], [2.171, 5.61, 22.454], [2.551, 5.705, 20.185], [4.996, 8.997, 20.161], [8.792, 2.112, 23.934], [8.794, 9.108, 23.935], [10.36, 5.286, 20.361], [1.056, 0.361, 22.169], [6.307, 3.862, 22.169], [0.734, 9.112, 23.981], [6.953, 5.811, 18.287], [10.088, 0.36, 23.561], [8.153, 7.802, 18.264], [0.669, 5.158, 16.555], [2.172, 9.11, 22.454], [7.273, 3.751, 18.369], [8.793, 5.612, 23.936], [4.687, 2.875, 17.443], [8.925, 3.805, 19.767], [7.672, 2.032, 20.217], [10.135, 3.809, 14.481], [7.664, 5.712, 20.308], [7.832, 0.309, 18.2], [3.988, 7.262, 19.695], [6.329, 1.944, 18.462], [8.836, 7.355, 21.977], [3.542, 9.108, 23.927], [8.836, 0.356, 21.978], [0.734, 2.112, 23.982], [1.209, 9.13, 18.659], [5.602, 7.398, 18.252], [0.992, 5.242, 18.712], [6.308, 0.363, 22.169], [3.583, 3.858, 21.971], [1.055, 3.86, 22.166], [4.836, 7.36, 23.556], [0.456, 7.194, 18.581], [7.424, 9.112, 22.462], [2.17, 2.112, 22.454], [5.272, 0.178, 18.319], [5.982, 2.111, 23.982], [5.053, 5.349, 19.437], [9.588, 2.029, 16.015], [10.228, 2.099, 20.151], [4.835, 0.36, 23.554], [10.088, 3.86, 23.56], [1.268, 1.943, 18.741], [2.492, 1.977, 20.353], [1.057, 7.36, 22.168], [6.309, 7.362, 22.171], [3.862, 3.831, 19.873], [4.836, 3.86, 23.555], [5.982, 5.61, 23.983], [7.603, 5.858, 16.295], [6.512, 9.12, 18.761], [9.095, 5.553, 18.359], [7.422, 2.112, 22.461], [3.541, 2.109, 23.924], [3.543, 5.612, 23.926], [0.736, 5.61, 23.981], [10.088, 7.36, 23.56], [6.921, 0.934, 15.547], [9.294, 7.145, 19.92], [3.585, 7.356, 21.97], [5.014, 2.132, 19.976], [10.461, 0.354, 18.287], [8.833, 3.859, 21.978], [7.423, 5.611, 22.463], [5.982, 9.113, 23.982], [3.861, 0.24, 19.874], [2.518, 0.302, 18.335], [3.588, 2.693, 16.082], [10.388, 3.406, 18.116], [10.175, 9.069, 20.051], [9.251, 10.425, 16.424], [1.607, 5.064, 12.996], [1.779, 2.348, 16.461], [2.379, 3.76, 18.552], [5.609, 10.095, 11.664], [7.646, 9.256, 20.384], [3.254, 4.103, 15.133], [10.467, 5.175, 13.441], [5.993, 0.14, 13.294], [8.221, 2.297, 14.258], [9.709, 6.923, 16.615], [2.452, 9.134, 20.34], [2.942, 7.892, 18.107], [0.255, 3.42, 16.205], [9.646, 4.912, 11.95], [4.296, 1.474, 15.025], [3.031, 8.553, 16.03], [9.181, 0.647, 13.194], [0.715, 8.944, 16.594]]}, "structure_after_r2SCAN": {"cell_angstrom": [10.5, 10.5, 29.0], "elements": "O O O Si O O Si O O Si Si Si O O Si Si O Si O Si O Si Si Si O O Si O Si O O O Si Si O O Si O O Si O O Si O O O O O O O O O O Si O Si Si O O Si O O O O O O O O Si O O O O Hf Hf O O O O O O O O Hf Hf O O Hf O O O Hf O O O O Hf Hf O O O O Hf O Hf O O O Hf O Hf Hf O O O O O Hf Hf Hf O O O Hf Hf O O Hf O Hf O O O Hf O Hf O O O O Hf O Hf O Ge O O Gd O O O Ge O O Ge O Gd Gd O O Ge O O Gd O O", "tags": "0110111100111100010000100000110111010111101111010000110011100111100010102121122122212112121111111122221112222122121112211221221112222211211222111111111111111111111111", "positions_angstrom": [[9.99, 1.163, 5.214], [6.22, 0.911, 10.718], [2.482, 7.116, 12.044], [6.334, 0.602, 7.004], [10.305, 8.472, 9.182], [7.321, 6.215, 13.602], [9.872, 4.333, 10.332], [0.325, 9.444, 11.61], [8.33, 4.993, 7.706], [7.31, 4.896, 8.971], [10.237, 1.732, 9.095], [5.705, 7.607, 9.617], [8.456, 10.201, 10.952], [0.117, 2.906, 10.15], [10.016, 8.405, 7.595], [2.273, 7.023, 6.824], [2.165, 5.665, 5.926], [8.607, 7.156, 13.774], [5.89, 4.426, 8.29], [10.462, 2.546, 6.003], [2.137, 4.033, 7.995], [7.879, 7.685, 5.781], [3.938, 4.977, 14.452], [8.198, 4.75, 6.09], [9.816, 9.944, 7.094], [5.176, 10.099, 6.452], [4.969, 8.501, 6.674], [7.59, 0.715, 5.985], [6.897, 4.997, 14.618], [9.962, 6.171, 14.047], [8.616, 7.689, 7.218], [5.383, 5.21, 15.139], [2.814, 5.496, 12.002], [9.311, 9.566, 12.186], [2.608, 6.528, 8.349], [8.26, 4.2, 10.026], [9.007, 10.452, 5.769], [4.151, 5.078, 12.808], [2.755, 4.95, 10.471], [7.553, 0.492, 9.833], [2.288, 8.902, 10.038], [3.49, 7.952, 6.229], [5.534, -0.104, 14.849], [8.769, 8.06, 12.462], [8.635, 1.577, 9.313], [4.017, 9.425, 11.898], [8.546, 9.016, 5.017], [8.66, 7.962, 15.172], [6.987, 0.029, 8.369], [0.841, 7.789, 6.873], [8.214, 6.169, 5.247], [1.482, 3.083, 5.642], [6.36, 8.782, 10.565], [3.276, 8.184, 11.106], [6.249, 7.796, 5.936], [5.566, 3.624, 6.891], [1.95, 5.216, 9.1], [5.175, 8.887, 15.2], [0.652, 0.45, 9.45], [2.477, 4.132, 6.41], [10.492, 2.224, 7.586], [7.114, 3.596, 13.903], [4.388, 7.197, 10.464], [6.792, 6.407, 9.462], [2.983, 6.177, 14.885], [5.664, 2.043, 7.204], [4.088, 3.887, 6.263], [4.992, 8.235, 8.263], [0.769, 9.454, 10.06], [6.736, 4.058, 5.843], [0.343, 5.362, 9.49], [9.41, 3.754, 5.66], [3.825, -0.412, 21.606], [9.285, -0.372, 19.552], [2.413, 4.845, 22.091], [2.768, 4.978, 19.84], [5.211, 8.266, 19.802], [9.034, 1.346, 23.57], [9.036, 8.342, 23.572], [10.565, 4.566, 20.04], [1.298, -0.405, 21.805], [6.549, 3.096, 21.806], [0.976, 8.346, 23.617], [7.138, 5.06, 17.993], [10.33, -0.406, 23.198], [8.324, 7.019, 18.003], [0.845, 4.497, 16.275], [2.414, 8.345, 22.091], [7.45, 3.008, 18.024], [9.035, 4.846, 23.573], [4.783, 2.231, 17.219], [9.125, 3.07, 19.437], [7.914, 1.266, 19.819], [10.195, 3.225, 14.232], [7.879, 4.937, 19.982], [8.077, -0.484, 17.801], [4.217, 6.521, 19.368], [6.577, 1.17, 17.963], [9.077, 6.589, 21.613], [3.784, 8.343, 23.564], [9.078, -0.41, 21.614], [0.975, 1.346, 23.618], [1.414, 8.411, 18.395], [5.805, 6.657, 17.931], [1.233, 4.55, 18.44], [6.55, -0.403, 21.805], [3.824, 3.092, 21.608], [1.296, 3.095, 21.803], [5.077, 6.595, 23.192], [0.661, 6.484, 18.281], [7.665, 8.346, 22.098], [2.412, 1.346, 22.09], [5.489, -0.573, 17.963], [6.223, 1.345, 23.619], [5.266, 4.608, 19.119], [9.55, 1.534, 15.879], [10.46, 1.344, 19.854], [5.077, -0.406, 23.191], [10.33, 3.094, 23.197], [1.454, 1.228, 18.465], [2.749, 1.24, 20.001], [1.299, 6.594, 21.804], [6.55, 6.596, 21.807], [4.126, 3.03, 19.474], [5.077, 3.095, 23.192], [6.224, 4.845, 23.62], [7.772, 5.16, 15.984], [6.734, 8.373, 18.414], [9.271, 4.81, 18.045], [7.664, 1.346, 22.097], [3.782, 1.343, 23.561], [3.784, 4.846, 23.562], [0.977, 4.844, 23.617], [10.329, 6.594, 23.197], [6.724, 0.693, 15.687], [9.504, 6.396, 19.604], [3.826, 6.591, 21.606], [5.27, 1.363, 19.568], [10.698, -0.351, 17.992], [9.074, 3.093, 21.614], [7.664, 4.846, 22.099], [6.224, 8.347, 23.619], [4.113, -0.479, 19.517], [2.735, -0.424, 17.998], [3.6, 2.111, 15.914], [10.597, 2.74, 17.896], [10.373, 8.334, 19.719], [9.661, 9.79, 15.99], [1.702, 4.686, 12.852], [1.807, 1.688, 16.156], [2.571, 3.029, 18.217], [5.66, 10.006, 11.668], [7.859, 8.528, 20.034], [3.418, 3.505, 14.897], [10.571, 4.674, 13.332], [6.204, -0.002, 13.282], [8.115, 1.765, 14.191], [9.864, 6.281, 16.375], [2.673, 8.402, 20.004], [3.14, 7.176, 17.812], [0.313, 2.808, 15.99], [9.684, 4.735, 11.863], [4.139, 0.772, 14.896], [3.23, 8.029, 15.807], [9.277, -0.083, 13.549], [0.903, 8.295, 16.296]]}, "run_times": ["melt and quench of 2 cells with the learned potential PET-MAD, 64 runs (166 atoms): 2,104 to 4,694 s each on 4 vCPUs (AMD EPYC, Intel Xeon).", "r²SCAN relaxation in VASP, 128 runs (166 atoms): 551 to 18,823 s each on 16 vCPUs (AMD EPYC, Intel Xeon).", "HSE06 single point in VASP, 4 runs (166 atoms): 1,430 to 2,333 s each on 16 vCPUs (AMD EPYC, Intel Xeon)."]}